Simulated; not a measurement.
{"formula": "MgRh3", "space_group": "Imm2", "property": "plasma frequency and Fermi velocity", "method": {"name": "r²SCAN", "program": "The DFT code and BoltzTraP2 26.3.1", "known_error": "In our tests on 28 metals, its plasma frequencies missed the measured ones by 13% in the median and were mostly too high, most of all in the magnets Fe and FeSn, at 1.7 and 2.6 times the measured."}, "notes": ["BoltzTraP2 interpolated the bands from 560 irreducible k-points. The sums over the Fermi surface are at 300 K, without spin–orbit coupling. The plasma frequency is Drude's, unscreened. All electrons are taken to have one mean free path λ, which isn't calculated. Correlations that make electrons heavier are left out."], "caution": "The crystal's structure or ground state is in some doubt; see the notes after the results.", "structure": {"cell": {"a": 2.752, "b": 8.706, "c": 4.716}, "sites": [["Mg", "2a", 0, 0, 0], ["Rh", "2b", 0, 0.5, 0.0129], ["Rh", "4d", 0, 0.246, 0.3291]], "relaxed_in": "r²SCAN", "starting_structure": "a calculated one from the Materials Project"}, "values": {"plasma_frequency_eV": 5.51, "rms_fermi_velocity_1e5_m_per_s": 5.29, "resistivity_times_mean_free_path_1e-16_ohm_m2": 9.16, "lowest_plasma_frequency_eV": 3.65, "highest_plasma_frequency_eV": 7.09, "resistivity_times_mean_free_path_along_best_axis_1e-16_ohm_m2": 5.87, "resistivity_times_mean_free_path_along_worst_axis_1e-16_ohm_m2": 18.2}, "ground_state": {"method": "r²SCAN", "program": "dft", "energy_above_hull_meV_per_atom": 0, "magnetic_order": "none"}, "notes_on_the_results": {"notes": ["The plasma frequency is 7.09 eV along a, 5.24 along c and 3.65 along b, with a root mean square of 5.51. On their own k-mesh, these sums have 0.59 states per eV and atom at the Fermi level.", "The resistivity times λ is 5.87 × 10⁻¹⁶ Ω m² along a, 9.75 along c and 18.2 along b, with a harmonic mean of 9.16.", "The remaining notes are on the crystal's structure and ground state.", "Learned potentials relaxed some other structures of this formula and put them higher, and DFT didn't calculate them, so one may still be lower."]}, "run_times": {"this_property": ["r²SCAN single point with band energies, 3 runs (4 atoms, 784 k-points): from 16 s (bands at 221 k-points) to 28 s (bands at 560 k-points) on 4 vCPUs (AMD EPYC), summing to 62 s.", "BoltzTraP2, band interpolation and Boltzmann transport, 2 runs (4 atoms, 7 bands): 9 s (221 irreducible k-points) and 10 s (560 irreducible k-points) on 4 vCPUs (AMD EPYC).", "Together these used 5.4 vCPU-minutes."]}}